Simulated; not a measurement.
{"formula": "Ga2Sn", "space_group": "P6_3/mmc", "property": "plasma frequency and Fermi velocity", "method": {"name": "r²SCAN", "program": "The DFT code and BoltzTraP2 26.3.1", "known_error": "In our tests on 28 metals, its plasma frequencies missed the measured ones by 13% in the median and were mostly too high, most of all in the magnets Fe and FeSn, at 1.7 and 2.6 times the measured."}, "notes": ["BoltzTraP2 interpolated the bands from 3120 irreducible k-points. The sums over the Fermi surface are at 300 K, without spin–orbit coupling. The plasma frequency is Drude's, unscreened. All electrons are taken to have one mean free path λ, which isn't calculated. Correlations that make electrons heavier are left out.", "The remaining notes are on the crystal's structure and ground state.", "r²SCAN puts grey tin, the reference for Sn, about 0.1 eV per atom too far below white tin, the metal (against the real difference in Mehl et al., arXiv:2010.07168). So a metal's formation energy can be about 0.1 eV too high for each Sn atom, as our fit to measured intermetallics also finds, with a wide scatter. That changes its energy above the hull only where elemental Sn is a competing phase."], "structure": {"cell": {"a": 5.612, "c": 9.276}, "sites": [["Ga", "2a", 0, 0, 0], ["Ga", "6h", 0.1709, 0.3418, 0.25], ["Sn", "4f", "1/3", "2/3", 0.5689]], "relaxed_in": "r²SCAN", "starting_structure": "a calculated one from the Open Quantum Materials Database"}, "values": {"plasma_frequency_eV": 9.46, "rms_fermi_velocity_1e5_m_per_s": 13.0, "resistivity_times_mean_free_path_1e-16_ohm_m2": 7.45, "lowest_plasma_frequency_eV": 8.79, "highest_plasma_frequency_eV": 9.78, "resistivity_times_mean_free_path_along_best_axis_1e-16_ohm_m2": 7.07, "resistivity_times_mean_free_path_along_worst_axis_1e-16_ohm_m2": 8.34}, "ground_state": {"method": "r²SCAN", "program": "dft", "energy_above_hull_meV_per_atom": 212, "magnetic_order": "none"}, "notes_on_the_results": {"notes": ["The plasma frequency is 9.78 eV in the ab plane and 8.79 along c, with a root mean square of 9.46. On their own k-mesh, these sums have 0.42 states per eV and atom at the Fermi level.", "The resistivity times λ is 7.07 × 10⁻¹⁶ Ω m² in the ab plane and 8.34 along c, with a harmonic mean of 7.45."]}, "run_times": {"this_property": ["r²SCAN single point with band energies (12 atoms, 245 k-points, bands at 36 k-points): 38 s on 4 vCPUs (Intel Xeon).", "r²SCAN single point with band energies, 11 runs (12 atoms, 245 k-points): from 9 s (bands at 198 k-points) to 90 s (bands at 1,560 k-points) on 16 vCPUs, summing to 7.2 min.", "BoltzTraP2, band interpolation and Boltzmann transport, 6 runs (12 atoms): from 18 s (9 bands, 76 irreducible k-points) to 1.8 min (10 bands, 3,120 irreducible k-points) on 4 vCPUs (AMD EPYC), summing to 3.7 min.", "Together these used 2.2 vCPU-hours."]}}